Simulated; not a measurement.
{"formula": "Li2InSbBr6", "space_group": "R-3", "property": "spin–orbit splittings at the band edges", "method": {"name": "r²SCAN with spin–orbit coupling", "program": "dft", "known_error": "In our tests on 11 semiconductors with no atom heavier than tellurium, r²SCAN's split-off energies were typically 5% under the measured ones (in Carrier and Wei, arXiv:cond-mat/0403409), while its gaps are usually too narrow, and its spin splittings have had only one test against measurement (Sakano et al., arXiv:1205.3005)."}, "notes": ["The bands, and so the gap, were made self-consistent with spin–orbit coupling, with no atom moved.", "The crystal has an inversion, which with time reversal keeps every level twofold, so no band's spins are split.", "Coordinates of k are in the reciprocal axes of the conventional cell.", "The remaining notes are on the crystal's structure and ground state.", "The gap of a halide in r²SCAN+rVV10 is typically 25 to 35% too narrow, by our tests.", "With spin–orbit coupling a gap in r²SCAN+rVV10 is usually too narrow, so it needn't be nearer the real one than the gap without."], "values": {"r²SCAN_gap_without_the_coupling_eV": 2.09, "r²SCAN_gap_with_the_coupling_eV": 1.89, "valence_top_at": "Γ", "conduction_bottom_at": "Γ", "valence_spin_splitting_meV": 0, "valence_spin_splitting_coefficient_α_eV_Å": 0, "conduction_spin_splitting_meV": 0, "conduction_spin_splitting_coefficient_α_eV_Å": 0}, "structure": {"cell": {"a": 6.868, "c": 23.082}, "sites": [["Li", "6c", 0, 0, 0.169], ["In", "3a", 0, 0, 0], ["Sb", "3b", 0, 0, 0.5], ["Br", "18f", -0.0048, 0.3369, 0.5679]], "relaxed_in": "r²SCAN+rVV10", "starting_structure": "a calculated one from the Alexandria database"}, "ground_state": {"method": "r²SCAN+rVV10", "program": "dft", "energy_above_hull_meV_per_atom": 110, "magnetic_order": "none"}, "notes_on_the_results": {"notes": ["Without the coupling, the conduction edge at the zone-boundary point k = (0, 0.5, 1) has three levels within 480 meV. With it, the second pair of levels there lies 500 meV higher than the first, and the third 697 meV higher. The closest fit to one threefold level has a split-off energy of 428 meV. That doesn't count as a value, since levels so far apart may be unrelated, and fit by chance.", "Without the coupling, the valence edge isn't a threefold level that lies clear of the other bands, so it gets no split-off energy."]}, "run_times": {"this_property": ["r²SCAN single point, 2 runs (10 atoms): 7 s (32 k-points) and 16 s (196 k-points) on 4 vCPUs (Intel Xeon).", "r²SCAN single point with band energies, 2 runs (10 atoms, 32 k-points): 12 s (bands at 25 k-points) and 21 s (bands at 51 k-points) on 4 vCPUs (Intel Xeon).", "r²SCAN+SOC single point with band energies (10 atoms, 32 k-points, with a search for the band edges over many further k-points): 13 s on 16 vCPUs (Intel Xeon).", "Together these used 7.2 vCPU-minutes."]}}